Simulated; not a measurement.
{"formula": "PdGaCrO6", "space_group": "P4_2nm", "property": "magnetic ground state among collinear orders", "method": {"name": "r²SCAN", "program": "dft", "known_error": "On insulators without a U in our tests, it told rightly whether a magnet has a net moment or is an antiferromagnet in 124 of 135, missed measured ordered moments by 0.4 μB on average, and gave an order to 9 of 22 that really have none. Its competing phases and elements may have used one too. Put on one zero, their energies agreed within 0.13 meV per atom in nine of ten, but about one magnetic run in fifty ended in another state."}, "notes": ["The moments are spins alone, and a site's is that within a sphere whose radius is about 0.4 of its atom's shortest bond.", "A label such as O1 counts that element's sites, in the structure's order."], "caution": "Some of these results are doubtful; see the notes after them.", "structure": {"cell": {"a": 4.47, "c": 8.937}, "sites": [["Pd", "2a", 0, 0, 0], ["Ga", "2a", 0, 0, 0.3323], ["Cr", "2a", 0, 0, 0.665], ["O", "4c", 0.1887, 0.1887, 0.5045], ["O", "4c", 0.1906, 0.1906, 0.8234], ["O", "4c", 0.2038, 0.2038, 0.1689]], "relaxed_in": "r²SCAN", "starting_structure": "a calculated one from the Alexandria database"}, "values": {"magnetic_order": "antiferromagnetic", "kind_of_order_is_decided_in_this_method": true, "net_moment_μB_per_formula_unit": 0.0, "site_moments_μB": {"Cr": [1.12, -1.12], "O1": [0.06, -0.06], "O2": [0.06, -0.06], "O3": [0.06, -0.06]}, "list_of_orders": [{"order": "the ground state's order (spins opposed in none of the Cr–Cr pairs at 4.47 Å and all at 5.47 Å)", "energy_meV_per_magnetic_atom": -3.8}, {"order": "spins opposed in none of the Cr–Cr pairs at 4.47 Å and half at 5.47 Å", "energy_meV_per_magnetic_atom": -2.1}, {"order": "spins opposed in half of the Cr–Cr pairs at 4.47 Å and half at 5.47 Å", "energy_meV_per_magnetic_atom": -1.2}, {"order": "parallel spins", "energy_meV_per_magnetic_atom": 0}, {"order": "spins opposed in all of the Cr–Cr pairs at 4.47 Å and half at 5.47 Å", "energy_meV_per_magnetic_atom": 1.1}]}, "ground_state": {"method": "r²SCAN", "program": "dft", "energy_above_hull_meV_per_atom": 70}, "notes_on_the_results": {"notes": ["By their coarse meshes of k-points, the list's energies can be several meV off.", "Spins are parallel out to 4.47 Å, and opposed in all of the Cr–Cr pairs at 5.47 Å and in none at 6.32 Å. The spins form alternating (001) layers, 4.5 Å apart.", "This is the lowest state found from 16 collinear starts. The list's distances and energies, per Cr, are from rougher runs with fewer k-points, on the structure relaxed from parallel spins. With the full k-points, and relaxed only where that promised a gain, this state lies 3.5 meV per Cr below parallel spins. Relaxing this order promised next to no gain, so its structure is the one to which the parallel start relaxed. The list leaves out the state without moments, which lies at +534.", "Without a U, the gap in r²SCAN of a compound with moments on an open d shell can be several times too narrow."]}}